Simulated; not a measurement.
{"formula": "C2H8ClN5O", "space_group": "P-1", "property": "band gap under pressure", "method": {"name": "r²SCAN+rVV10, from cells of slightly less and more volume with the shape and atoms relaxed, at 0 K", "program": "dft", "known_error": "In our tests of r²SCAN on nine mostly stiff crystals without moments, the gap's dE/d ln V was on average 1.0 eV from the measured one and its dE/dP 7 meV per GPa, though a soft crystal's error per GPa can be many times that."}, "notes": ["Its molecules, chains or layers are only weakly bound to one another, so the modulus, and any slope per GPa, is rough.", "The remaining notes are on the crystal's structure and ground state.", "In a crystal of molecules, the gap in r²SCAN+rVV10 was typically 35 to 45% narrower than by G₀W₀ in our tests."], "caution": "Some of these results are doubtful; see the notes after them.", "values": {"gap_slope_with_pressure_meV_per_GPa": 4.6, "gap_slope_with_log_volume_eV": -0.07, "least_direct_gap_slope_with_log_volume_eV": 0.14, "hydrostatic_bulk_modulus_GPa": 16.4}, "structure": {"cell": {"a": 6.109, "b": 6.054, "c": 8.733, "alpha": 82.52, "beta": 78.98, "gamma": 82.27}, "sites": [["C", "2i", 0.1267, 0.2143, 0.2111], ["C", "2i", 0.4224, 0.2471, 0.0249], ["H", "2i", 0.0257, 0.1964, 0.3272], ["H", "2i", 0.0432, 0.269, 0.6407], ["H", "2i", 0.2205, 0.2691, 0.8451], ["H", "2i", 0.247, 0.4034, 0.5989], ["H", "2i", 0.2433, 0.7545, 0.982], ["H", "2i", 0.332, 0.7264, 0.167], ["H", "2i", 0.4575, 0.3286, 0.3579], ["H", "2i", 0.5177, 0.0529, 0.3451], ["O", "2i", 0.1937, 0.2712, 0.6641], ["N", "2i", 0.0519, 0.2356, 0.0799], ["N", "2i", 0.2374, 0.2561, 0.9637], ["N", "2i", 0.3554, 0.2201, 0.1831], ["N", "2i", 0.3685, 0.74, 0.047], ["N", "2i", 0.5092, 0.208, 0.2834], ["Cl", "2i", 0.2751, 0.7056, 0.419]], "relaxed_in": "r²SCAN+rVV10", "starting_structure": "a measured one from the Crystallography Open Database"}, "ground_state": {"method": "r²SCAN+rVV10", "program": "dft", "energy_above_hull_meV_per_atom": 189, "band_gap_eV": 4.7, "magnetic_order": "none"}, "notes_on_the_results": {"notes": ["With 2% less and more volume (steps of 0.02 in ln V), and the shape and atoms relaxed, the pressure changes by +0.38 and −0.28 GPa, which is a bulk modulus of 16.4 GPa. Each 1% of volume changes a by 0.26%, b by 0.45% and c by 0.16%, and the angles too.", "The r²SCAN+rVV10 gap changes by +4 meV when squeezed and by +1 meV when stretched, so dE/d ln V is −0.07 eV and dE/dP is 4.6 meV per GPa. The two sides differ, so that slope is rough.", "The least direct gap changes by −1 meV when squeezed and by +5 meV when stretched, so its dE/d ln V is 0.14 eV and its dE/dP is −8.6 meV per GPa. The two sides differ, so that slope is rough.", "A slope of under 1 eV in the volume is within the method's error, so even its sign is unsure.", "The remaining notes are on the crystal's structure and ground state.", "Its volume ends 5% smaller than in the measured structure from which it began. The calculation leaves out thermal and zero-point expansion."]}, "run_times": {"this_property": ["r²SCAN+rVV10 relaxation in a fixed cell, 11 runs (34 atoms, 144 k-points): from 13 s (1 step) to 97 s (10 steps) on 16 vCPUs, summing to 8.0 min.", "r²SCAN+rVV10 single point with band energies, 3 runs (34 atoms, 32 k-points): from 8 s (bands at 85 k-points) to 11 s (bands at 97 k-points) on 16 vCPUs (AMD EPYC), summing to 28 s.", "Together these used 2.2 vCPU-hours."]}}